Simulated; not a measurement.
{"formula": "K(UO2)2(C2O4)2(OH)·2H2O", "space_group": "P2_1/m", "property": "refractive index and optical absorption", "method": {"name": "r²SCAN+U by independent particles, moved to HSE06's gap, without excitons, local fields, phonons or spin–orbit coupling", "program": "dft", "known_error": "In our tests on 54 crystals with direct gaps over 1.2 eV, it missed the refractive index measured below the gap by 3% on average, while Abbe numbers were about a quarter too high, and absorption near the edge was often only half the measured."}, "notes": ["The onsets share the error of HSE06's gap.", "The remaining notes are on the crystal's structure and ground state.", "In our tests on UO₂, CeO₂ and CeF₃, the gap in r²SCAN+U was about 1 to 3 eV too narrow (against the measured gaps in Chen and Kaltsoyannis, J. Phys. Chem. C 126, 11426, 2022; Lukens et al., Chemical Science, 2023; and Itoh et al., Journal of Luminescence, 2009).", "With spin–orbit coupling a gap in r²SCAN+U is usually too narrow, so it needn't be nearer the real one than the gap without."], "caution": "Some of these results are doubtful; see the notes after them.", "structure": {"cell": {"a": 5.739, "b": 13.69, "c": 9.312, "beta": 98.7}, "sites": [["K", "2e", 0.1894, 0.25, 0.0772], ["U", "4f", 0.2939, 0.591, 0.2681], ["H", "2e", 0.4884, 0.25, 0.5825], ["H", "4f", 0.2211, 0.1938, 0.3944], ["H", "4f", 0.2192, 0.6952, 0.7005], ["C", "4f", 0.011, 0.5484, 0.541], ["C", "4f", 0.4546, 0.0506, 0.0168], ["O", "2e", 0.3247, 0.25, 0.4071], ["O", "2e", 0.6063, 0.25, 0.672], ["O", "2e", 0.7971, 0.25, 0.2364], ["O", "4f", 0.0299, 0.628, 0.1565], ["O", "4f", 0.0845, 0.0537, 0.3466], ["O", "4f", 0.1217, 0.6156, 0.4897], ["O", "4f", 0.3388, 0.0561, 0.1202], ["O", "4f", 0.4364, 0.056, 0.626], ["O", "4f", 0.4965, 0.6197, 0.0618]], "relaxed_in": "r²SCAN+U (U = 1 eV on uranium)", "starting_structure": "a calculated one from the Materials Project"}, "values": {"refractive_index_at_long_wavelengths": 1.65, "electronic_permittivity": 2.71, "refractive_index_at_589_nm": 1.67, "refractive_index_at_589_nm_by_polarisation": {"along b": 1.63, "at 40° from a": 1.65, "at 31° from c": 1.73}, "birefringence_at_long_wavelengths": 0.093, "birefringence_at_589_nm": 0.104, "abbe_number": 35, "onset_of_direct_absorption_at_1_per_μm_eV": 4.38, "onset_above_band_gap_eV": 0.05, "onset_of_direct_absorption_at_10_per_μm_eV": 4.69, "direct_absorption_at_589_nm_per_μm": 0, "efficiency_of_an_ideal_solar_cell_0.5_μm_thick_by_direct_absorption_percent": 0.0}, "ground_state": {"method": "r²SCAN+U", "program": "dft", "energy_above_hull_meV_per_atom": 65, "magnetic_order": "none"}, "notes_on_the_results": {"notes": ["Every transition is moved up by 1.53 eV, which makes the least direct gap 4.34 eV, as in HSE06. That is also its band gap, to within 0.02 eV.", "The transition across r²SCAN+U's least direct gap, at Γ, is weak: its Kane energy 2|p|²/m is 0.08 eV, as a mean over polarisations. That is summed over the 7 transitions within about 0.03 eV of the lowest. The first transition at that point whose mean Kane energy is 1 eV or more lies 2.50 eV higher.", "Some polarisation reaches 1 per μm at 4.36 eV, and at 5.03 eV all of them do, a spread of 0.66 eV. The first polarisation lies at 30° from c and the last at 37° from a, 89° apart.", "Up to 11 eV, the mean ε₂, smoothed by 0.1 eV, has 6 peaks, of which the lowest in energy and the most prominent are 0.85 at 5.1 eV, 1.6 at 6.6 eV, 2.4 at 9.0 eV and 2.6 at 9.9 eV.", "Local fields, which are strong in a molecule or a molecular ion, would lower the index most along its bonds, and can halve the birefringence, though they hardly changed a carbonate's. With an empty 5f shell, the real absorption can begin far under HSE06's gap. UO₃'s begins about 1 eV under it (Wei et al., Chem. Sci. 16, 6744, 2025), and uranyl salts absorb from 2.5 eV (Skrodzki et al., Sci. Rep. 8, 11629, 2018), though our HSE06 gives UO₂F₂ a gap of 5.0 eV. If p, d or f levels of uranium form a band edge, spin–orbit coupling mixes them, which can brighten a weak or forbidden transition, though not one that parity forbids, and can shrink the spread between polarisations. r²SCAN+U misplaces the f levels of uranium, so the transitions from or to them are unreliable.", "Spin–orbit coupling, which is left out, narrows the least direct gap by 0.28 eV, and may move the onsets by as much.", "A uranyl group also absorbs light from about 2.5 eV (Skrodzki et al., 2018, Sci. Rep. 8, 11629), by an excitation within the group, which a band gap leaves out.", "The remaining notes are on the crystal's structure and ground state.", "The ground state's band edges weren't searched for again with spin–orbit coupling, so its gap with that may be too wide."]}, "run_times": {"this_property": ["HSE06 single point with band energies (54 atoms, 20 k-points, bands at 6 k-points): 6.9 min on 32 vCPUs (Intel Xeon).", "r²SCAN+U single point with independent-particle optics, 2 runs (54 atoms, 60 k-points): 79 s (1 k-point for the optics, 131 empty bands) and 26 min (204 empty bands, k·p interpolation between the k-points) on 16 vCPUs (AMD EPYC).", "Together these used 11 vCPU-hours."]}}